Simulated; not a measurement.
{"formula": "Ag2CdSiTe2Se2", "space_group": "C2", "property": "point defect", "of": {"defect": "N on Se's site"}, "method": {"name": "HSE06 supercell at one k-point, with the atoms held where r²SCAN+rVV10 left them after a search in PBEsol, and corrected for its size", "program": "VASP 6.6.1, with our DFT code for the band gap and the permittivities, and pydefect 0.10.1 for the correction"}, "notes": ["Charges from +1 to −1 were calculated, in a supercell of 48 atoms whose images lie 11.4 Å apart. There, at one mean-value k-point, away from Γ, VASP relaxed nine defect structures with PBEsol, and then, with r²SCAN+rVV10, the best at each charge that the defect held. A relaxation stops, often at its first step in the second functional, once it is predicted to gain under 4 meV more in the first or 8 meV in the second, and that gain is counted. One that runs out of steps may have up to 50 meV left. The size correction (after Kumagai and Oba) uses a static permittivity of 10.2 to 11.5 by axis.", "Only the nearest neighbours are listed, so longer bonds may be left out.", "The remaining notes are on the crystal's structure and ground state.", "r²SCAN+rVV10 puts Cu's and Ag's filled d levels too high, so such a compound's gap is typically 0.6 to 1.1 eV too narrow, and can close.", "With spin–orbit coupling a gap in r²SCAN+rVV10 is usually too narrow, so it needn't be nearer the real one than the gap without."], "caution": "Some of these results are doubtful; see the notes after them.", "values": {"host_band_gap_eV": 1.33, "stable_charges": [0, -1], "transition_levels": [{"charges": "0/-1", "above_valence_band_eV": null, "below_conduction_band_eV": null}]}, "structure": {"cell": {"a": 13.541, "b": 6.044, "c": 6.004, "beta": 114.75}, "sites": [["Ag", "4c", 0.2487, 0, 0.2842], ["Cd", "2a", 0, 0.533, 0], ["Si", "2b", 0, 0.051, 0.5], ["Te", "4c", 0.1277, 0.8039, 0.8387], ["Se", "4c", 0.1102, 0.253, 0.3738]], "relaxed_in": "r²SCAN+rVV10", "starting_structure": "a calculated one from the Open Quantum Materials Database"}, "ground_state": {"method": "r²SCAN+rVV10", "program": "our DFT code", "energy_above_hull_meV_per_atom": 60, "magnetic_order": "none"}, "notes_on_the_results": {"notes": ["VASP then ran HSE06 on three of the defect's structures and on the perfect cell, with the atoms held. Those are the states that were stable in r²SCAN or might become so, and the hybrid hasn't tested any other charge. The valence-band top is the perfect cell's highest level, moved by r²SCAN's step from its k-point to the true top, and the gap of 1.3 eV is HSE06's by our DFT code. These values leave out spin–orbit coupling, which narrows the ground state's gap by 0.11 eV.", "A carrier is widely spread in the hybrid. In so small a cell its exchange with itself and the size correction then make its level too deep, so that isn't settled. In our tests such acceptors came out 0.15 to 0.35 eV deeper than measured.", "As the Fermi level rises through the gap, the defect's charge goes from 0 to −1. (0/−1) isn't settled, and came out 0.21 eV above the valence-band top and 1.12 eV below the conduction-band bottom. No positive state was found to be stable in the gap (though the crossing (+1/0) lies only 0.08 eV inside the valence band).", "Counting from the valence-band top, the study from r²SCAN+rVV10's energies, in the same gap, has (0/−1) at 0.13 eV.", "At a charge of −1, it has 1 Si at 1.66 Å, 1 Cd at 2.21 Å and 2 Ag at 2.24 Å, where Se had 1 Si at 2.29 Å, 2 Ag at 2.61 to 2.64 Å and 1 Cd at 2.71 Å, and lies 0.3 Å off the site, and one Ag atom has moved 0.7 Å towards the defect's site. At a charge of 0, with one unpaired electron and 43% of the atoms' spin on one N, two Ag and one Te, it has 1 Si at 1.68 Å, 2 Ag at 2.19 Å and 1 Cd at 2.26 Å, where Se had 1 Si at 2.29 Å, 2 Ag at 2.61 to 2.64 Å and 1 Cd at 2.71 Å, and lies 0.4 Å off the site, and one Ag atom has moved 1.0 Å towards the defect's site.", "At a charge of 0 a carrier has a wide orbital, which in so small a cell gains up to 0.10 eV too much by exchange with itself, so it may be bound that much less."], "on_the_method": {"known_error": "Only two deep acceptors' levels were checked, which were 0.06 and 0.13 eV deeper than measured."}}, "run_times": {"this_property": ["Our DFT code, r²SCAN single point, 2 runs (8 atoms): 10 s (48 k-points) and 22 s (200 k-points) on 4 vCPUs.", "Our DFT code, r²SCAN single point with band energies, 3 runs (8 atoms, 96 k-points): from 16 s (bands at 17 k-points) to 44 s (bands at 180 k-points) on 4 vCPUs, summing to 96 s.", "Our DFT code, HSE06 single point with band energies (8 atoms, 75 k-points, bands at 2 k-points): 2.4 min on 16 vCPUs (AMD EPYC).", "Our DFT code, HSE06 single point (8 atoms, 75 k-points): 1.8 min on 16 vCPUs (AMD EPYC).", "Our DFT code, r²SCAN single point with band energies (8 atoms, 100 k-points, bands at 4 k-points): 16 s on 4 vCPUs (AMD EPYC).", "Our DFT code, r²SCAN DFPT Γ-point phonons, permittivity and Born charges with their ground state (8 atoms, 96 k-points, 648-point k-mesh for the density and further k-points of its own for the field's response): 3.2 min on 16 vCPUs (AMD EPYC).", "pydefect, finite-size charge corrections, 10 runs: 2 to 3 s each on 4 vCPUs, summing to 21 s.", "Its runs, timed or not, include those on the perfect crystal, and the semilocal search for the defect's structures."]}}